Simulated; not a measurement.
{"formula": "Y5BiTe5", "space_group": "C2/m", "property": "Bader charges", "method": {"name": "r²SCAN+rVV10, with Bader's analysis of the density", "program": "our DFT code", "known_error": "In our tests on over 100 crystals, our DFT code's and VASP's mean charges of an element differed by 0.01 e in the median, and by about 0.3 e at most, in perchlorates, where our DFT code's match a calculation with all the electrons."}, "notes": ["Sites are numbered by element in the order of the structure's list, and are given only where an element's atoms differ by 0.05 e or more.", "A Bader charge is not an oxidation state: in a salt it's usually smaller, and in an alloy it also counts how the atoms share the space.", "Our own script averages the atoms' charges, and gives any maximum of the density on a bond between two like atoms of a non-metal or metalloid to those atoms.", "Electrons between the atoms, as in an electride, count as an atom's unless the density has a maximum there.", "The values leave out spin–orbit coupling."], "structure": {"cell": {"a": 13.718, "b": 6.167, "c": 8.665, "beta": 108.27}, "sites": [["Y", "2a", 0, 0, 0], ["Y", "4i", 0.3347, 0, 0.1717], ["Y", "4i", 0.3351, 0, 0.6639], ["Bi", "2b", 0, 0.5, 0], ["Te", "2d", 0, 0.5, 0.5], ["Te", "4i", 0.1629, 0, 0.3372], ["Te", "4i", 0.1663, 0, 0.83]], "relaxed_in": "r²SCAN+rVV10", "starting_structure": "a calculated one from the Alexandria database"}, "values": {"mean_charges_e": {"Y": 1.74, "Bi": -1.78, "Te": -1.38}, "charges_of_unlike_sites_e": {"Te1": -1.31, "Te2": -1.4, "Te3": -1.4}, "mean_basin_volumes_Å3": {"Y": 16.9, "Bi": 43.1, "Te": 44.1}}, "ground_state": {"method": "r²SCAN+rVV10", "program": "our DFT code", "energy_above_hull_meV_per_atom": 8, "magnetic_order": "none"}, "run_times": {"this_property": ["Our DFT code, r²SCAN+rVV10 single point with Bader charges (11 atoms, 288 k-points): 26 s on 16 vCPUs (AMD EPYC)."]}}